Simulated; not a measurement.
{"formula": "CaEuAu2Bi2", "space_group": "P3m1", "property": "Bader charges", "method": {"name": "r²SCAN+rVV10, with Bader's analysis of the density", "program": "our DFT code", "known_error": "In our tests on over 100 crystals, our DFT code's and VASP's mean charges of an element differed by 0.01 e in the median, and by about 0.3 e at most, in perchlorates, where our DFT code's match a calculation with all the electrons."}, "notes": ["Sites are numbered by element in the order of the structure's list, and are given only where an element's atoms differ by 0.05 e or more.", "A Bader charge is not an oxidation state: in a salt it's usually smaller, and in an alloy it also counts how the atoms share the space.", "Our own script averages the atoms' charges, and gives any maximum of the density on a bond between two like atoms of a non-metal or metalloid to those atoms.", "Electrons between the atoms, as in an electride, count as an atom's unless the density has a maximum there.", "The values leave out spin–orbit coupling.", "The remaining notes are on the crystal's structure and ground state.", "r²SCAN puts Eu's filled 4f levels too high, which narrows the gap of a compound of divalent Eu or closes it, and its volume can be 5% too small."], "caution": "The crystal's structure or ground state is in some doubt; see the notes after the results.", "values": {"mean_charges_e": {"Ca": 1.42, "Eu": 1.33, "Au": -0.95, "Bi": -0.42}, "charges_of_unlike_sites_e": {"Au1": -0.98, "Au2": -0.93}, "mean_basin_volumes_Å3": {"Ca": 14.5, "Eu": 20.9, "Au": 29.0, "Bi": 32.2}}, "structure": {"cell": {"a": 4.811, "c": 7.871}, "sites": [["Ca", "1a", 0, 0, 0], ["Eu", "1a", 0, 0, 0.4971], ["Au", "1b", "1/3", "2/3", 0.1755], ["Au", "1c", "2/3", "1/3", 0.6934], ["Bi", "1b", "1/3", "2/3", 0.7797], ["Bi", "1c", "2/3", "1/3", 0.2724]], "relaxed_in": "r²SCAN+rVV10", "starting_structure": "a calculated one from the Open Quantum Materials Database"}, "ground_state": {"method": "r²SCAN+rVV10", "program": "our DFT code", "energy_above_hull_meV_per_atom": 20, "magnetic_order": "ferromagnetic", "kind_of_order_is_decided_in_this_method": false}, "notes_on_the_results": {"notes": ["The remaining notes are on the crystal's structure and ground state.", "The magnetic order is undecided, since the lowest states are too close to rank with confidence.", "Spin–orbit coupling takes the ground state's density of states at the Fermi level from 0.07 to 0.10 per eV per atom.", "r²SCAN+rVV10 can choose the wrong magnetic order in a metal."]}, "run_times": {"this_property": ["Our DFT code, r²SCAN+rVV10 single point with Bader charges (6 atoms, 800 k-points, spin-polarised): 44 s on 16 vCPUs (Intel Xeon)."]}}